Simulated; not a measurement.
{"formula": "Cs3RbMn2Br9", "space_group": "P-3m1", "property": "band gap", "method": {"name": "HSE06, without phonons or spin–orbit coupling", "program": "dft", "known_error": "In our tests HSE06 and r²SCAN disagreed on which magnets are half-metals, as on Co₂MnSi and Co₂FeSi, and we have no test of one spin's gap against measurement."}, "notes": ["HSE06 exaggerates a metal's splitting of the spins, and can make a half-metal of one that really has no such gap, or no moments.", "The calculation keeps the crystal's symmetry, so it could miss a gap that needs orbitals or charges to order, or atoms to pair.", "The remaining notes are on the crystal's structure and ground state.", "r²SCAN+U+rVV10 can choose the wrong magnetic order, or give one to a crystal that really has none."], "caution": "The crystal's structure or ground state is in some doubt; see the notes after the results.", "values": {"band_gap_eV": 0.0, "gap_of_one_spin_eV": 4.64, "sizes_of_the_largest_moments_within_atomic_spheres_μB": {"Mn": 4.32}}, "structure": {"cell": {"a": 7.618, "c": 10.686}, "sites": [["Cs", "1a", 0, 0, 0], ["Cs", "2d", "1/3", "2/3", 0.2829], ["Rb", "1b", 0, 0, 0.5], ["Mn", "2d", "1/3", "2/3", 0.8482], ["Br", "3e", 0.5, 0, 0], ["Br", "6i", 0.1716, 0.8284, 0.7182]], "relaxed_in": "r²SCAN+U+rVV10 (U = 1.7 eV on Mn)", "starting_structure": "a calculated one from the Alexandria database"}, "ground_state": {"method": "r²SCAN+U+rVV10", "program": "dft", "energy_above_hull_meV_per_atom": 55, "band_gap_eV": 0.0, "magnetic_order": "ferromagnetic", "kind_of_order_is_decided_in_this_method": false}, "notes_on_the_results": {"notes": ["It is a half-metal in HSE06: the minority spin has a gap of 4.64 eV, with the Fermi level about 0.8 eV above the gap's lower edge.", "In r²SCAN+U+rVV10 it is a half-metal too.", "The remaining notes are on the crystal's structure and ground state.", "The magnetic order is undecided, since the lowest states are too close to rank with confidence.", "The ground state's Fermi level lies about 0.2 eV below a gap of about 3.1 eV, with 1 hole between them for every 15 atoms.", "The crystal comes out as a metal with its U, which suits insulators: a U favours moments, and an order of charges or orbitals that would open a gap can be missed."]}, "run_times": {"this_property": ["HSE06 single point with band energies (15 atoms, 36 k-points, bands at 3 k-points, spin-polarised): 97 s on 16 vCPUs (Intel Xeon).", "HSE06 single point with band energies (15 atoms, 36 k-points, bands at 3 k-points, spin-polarised): 80 s on 32 vCPUs (Intel Xeon).", "PBEsol+U single point, 2 runs (15 atoms, 9 k-points, spin-polarised): 7 to 9 s each on 4 vCPUs (Intel Xeon).", "PBEsol+U search for the lowest filling of the orbitals (15 atoms, 9 k-points, spin-polarised, light settings): 7 s on 4 vCPUs (Intel Xeon).", "Together these used 70 vCPU-minutes."]}}